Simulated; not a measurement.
{"formula": "YBiSn2O7", "space_group": "Imma", "property": "phonon spectrum", "method": {"name": "harmonic phonons by finite displacements in r²SCAN", "program": "Our DFT code for the forces and phonopy 4.13 for the dynamical matrices, with our own scripts for the force constants, their interpolation and the sums", "known_error": "In our tests of r²SCAN, 11 of 136 crystals with a measured structure had an imaginary mode, and in 7 crystals whose lowest mode was at 20i to 73i cm⁻¹, VASP's lay within 9 cm⁻¹ of it. Those tests had phonopy's usual interpolation, and not this one, which hasn't been tested against measurement. It's least sure for the softest sound waves, which it can make too stiff or too soft, above all in layers, chains or molecules."}, "notes": ["The force constants are from frozen waves at 5 distinct wavevectors, on a superlattice that is at least 14 Å across.", "The LO–TO splitting is from Born charges and ε∞ found by perturbation theory in our DFT code with r²SCAN.", "The zone's boundary is listed only where a wave doubles the cell.", "A negative frequency is an imaginary one.", "Wavevectors q are in the reciprocal axes of the conventional cell.", "The vibrations are calculated without spin–orbit coupling, which can shift them with such heavy atoms.", "The remaining notes are on the crystal's structure and ground state.", "With spin–orbit coupling a gap in r²SCAN is usually too narrow, so it needn't be nearer the real one than the gap without."], "caution": "Some of these results are doubtful; see the notes after them.", "structure": {"cell": {"a": 7.397, "b": 7.455, "c": 10.526}, "sites": [["Y", "4a", 0, 0, 0], ["Bi", "4c", 0.25, 0.25, 0.25], ["Sn", "4b", 0, 0, 0.5], ["Sn", "4d", 0.25, 0.25, 0.75], ["O", "4e", 0, 0.25, 0.1158], ["O", "4e", 0, 0.25, 0.4172], ["O", "4e", 0, 0.25, 0.8344], ["O", "16j", 0.2123, 0.0432, 0.6226]], "relaxed_in": "r²SCAN", "starting_structure": "a calculated one from the Materials Project"}, "values": {"has_imaginary_modes": true, "most_imaginary_frequency_cm-1": -58, "most_imaginary_at": "Γ", "highest_frequency_cm-1": 755, "optical_frequencies_at_gamma_cm-1": [-58, -41, -39, 62, 69, 85, 98, 101, 114, 125, 152, 152, 155, 156, 157, 169, 193, 196, 196, 205, 216, 227, 232, 253, 254, 262, 271, 277, 287, 295, 296, 298, 299, 306, 317, 333, 334, 346, 351, 384, 384, 391, 399, 406, 407, 410, 452, 481, 491, 510, 529, 540, 542, 550, 606, 608, 616, 682, 688, 703, 729, 729, 737], "frequencies_at_zone_boundary_cm-1": {"q = (0, 1/2, 1/2)": [-53, 29, 41, 71, 81, 83, 86, 105, 106, 115, 119, 124, 148, 148, 159, 160, 165, 168, 187, 197, 197, 200, 202, 207, 210, 219, 239, 249, 253, 266, 268, 272, 293, 302, 306, 309, 314, 317, 326, 356, 371, 379, 381, 382, 387, 389, 404, 410, 455, 460, 494, 513, 515, 535, 540, 564, 571, 611, 619, 655, 655, 664, 700, 736, 743, 744], "q = (0, 0, 1)": [-40, 23, 53, 53, 76, 91, 94, 104, 106, 109, 133, 144, 153, 155, 156, 163, 163, 165, 172, 177, 185, 195, 203, 216, 224, 226, 234, 245, 245, 258, 266, 282, 289, 290, 303, 313, 333, 339, 345, 356, 360, 364, 367, 369, 375, 382, 419, 424, 456, 457, 487, 520, 523, 524, 540, 551, 592, 603, 621, 636, 669, 691, 703, 706, 744, 754], "q = (1/2, 0, 1/2)": [-35, 34, 43, 53, 57, 88, 93, 93, 112, 118, 125, 136, 142, 144, 154, 156, 161, 170, 172, 186, 188, 192, 198, 201, 231, 233, 246, 261, 270, 270, 274, 281, 284, 285, 296, 306, 310, 324, 342, 361, 368, 368, 381, 383, 385, 393, 411, 412, 453, 460, 492, 496, 520, 528, 547, 563, 567, 607, 618, 661, 665, 669, 685, 737, 744, 748], "q = (1/2, 1/2, 0)": [26, 26, 44, 44, 89, 89, 95, 95, 116, 116, 135, 135, 143, 143, 158, 158, 169, 169, 179, 179, 201, 201, 202, 202, 230, 230, 249, 249, 252, 252, 279, 279, 291, 291, 297, 297, 316, 316, 357, 357, 363, 363, 376, 376, 384, 384, 411, 411, 457, 457, 496, 496, 530, 530, 546, 546, 595, 595, 631, 631, 675, 675, 707, 707, 750, 750]}, "dispersion_cm-1": {"(ζ, 0, 0)": {"ζ = 0": [-56, -41, -39, 0, 0, 0, 62, 69, 96, 98, 101, 119, 125, 152, 152, 155, 156, 157, 169, 196, 196, 204, 216, 227, 232, 249, 254, 262, 271, 277, 287, 295, 296, 298, 299, 306, 315, 320, 333, 334, 346, 351, 385, 391, 399, 406, 407, 410, 452, 481, 491, 491, 510, 529, 540, 542, 550, 606, 608, 680, 682, 688, 705, 729, 729, 737], "ζ = 1/2*": [-17, -9, 45, 57, 58, 82, 99, 109, 112, 117, 121, 131, 136, 137, 148, 156, 161, 167, 177, 178, 188, 193, 211, 214, 235, 244, 245, 258, 263, 272, 272, 277, 281, 293, 294, 311, 314, 319, 345, 354, 361, 368, 376, 377, 387, 395, 412, 413, 453, 461, 494, 498, 518, 527, 548, 561, 563, 613, 619, 648, 667, 676, 690, 737, 738, 751], "ζ = 1": [-40, 23, 53, 53, 76, 91, 94, 104, 106, 109, 133, 144, 153, 155, 156, 163, 163, 165, 172, 177, 185, 195, 203, 216, 224, 226, 234, 245, 245, 258, 266, 282, 289, 290, 303, 313, 333, 339, 345, 356, 360, 364, 367, 369, 375, 382, 419, 424, 456, 457, 487, 520, 523, 524, 540, 551, 592, 603, 621, 636, 669, 691, 703, 706, 744, 754]}, "(0, ζ, 0)": {"ζ = 0": [-58, -41, -8, 0, 0, 0, 62, 85, 98, 101, 106, 114, 125, 152, 152, 156, 157, 161, 169, 193, 196, 205, 216, 227, 231, 232, 253, 254, 262, 275, 277, 287, 295, 296, 298, 300, 306, 317, 333, 334, 346, 384, 385, 391, 399, 406, 406, 410, 452, 481, 491, 498, 510, 529, 540, 542, 550, 608, 616, 671, 682, 688, 703, 729, 729, 737], "ζ = 1/2*": [-49, 36, 54, 63, 64, 88, 91, 105, 106, 120, 123, 127, 134, 146, 149, 149, 173, 182, 183, 192, 198, 198, 210, 210, 214, 225, 241, 246, 255, 259, 265, 285, 289, 300, 300, 305, 311, 318, 339, 363, 363, 366, 378, 381, 384, 391, 408, 409, 459, 460, 494, 512, 524, 527, 542, 560, 569, 614, 625, 633, 664, 683, 698, 728, 744, 745], "ζ = 1": [-40, 23, 53, 53, 76, 91, 94, 104, 106, 109, 133, 144, 153, 155, 156, 163, 163, 165, 172, 177, 185, 195, 203, 216, 224, 226, 234, 245, 245, 258, 266, 282, 289, 290, 303, 313, 333, 339, 345, 356, 360, 364, 367, 369, 375, 382, 419, 424, 456, 457, 487, 520, 523, 524, 540, 551, 592, 603, 621, 636, 669, 691, 703, 706, 744, 754]}, "(0, 0, ζ)": {"ζ = 0": [-58, -41, -39, 0, 0, 0, 69, 85, 89, 101, 105, 114, 130, 152, 152, 155, 156, 157, 169, 193, 196, 205, 216, 227, 227, 232, 253, 256, 262, 271, 281, 287, 295, 298, 299, 305, 317, 327, 333, 334, 351, 384, 385, 391, 397, 399, 406, 407, 451, 481, 491, 495, 510, 529, 540, 542, 550, 606, 616, 674, 682, 688, 703, 729, 729, 737], "ζ = 1/2*": [-46, -21, 24, 48, 52, 74, 89, 92, 96, 111, 120, 130, 143, 143, 146, 156, 159, 173, 176, 185, 187, 204, 214, 220, 227, 239, 243, 254, 259, 265, 269, 280, 281, 283, 303, 308, 318, 328, 335, 350, 360, 369, 380, 386, 387, 396, 410, 413, 452, 466, 491, 512, 519, 525, 541, 551, 570, 599, 610, 673, 674, 683, 695, 723, 738, 747], "ζ = 1": [-40, 23, 53, 53, 76, 91, 94, 104, 106, 109, 133, 144, 153, 155, 156, 163, 163, 165, 172, 177, 185, 195, 203, 216, 224, 226, 234, 245, 245, 258, 266, 282, 289, 290, 303, 313, 333, 339, 345, 356, 360, 364, 367, 369, 375, 382, 419, 424, 456, 457, 487, 520, 523, 524, 540, 551, 592, 603, 621, 636, 669, 691, 703, 706, 744, 754]}}, "density_of_states": {"bin_width_cm-1": 40, "percent_of_modes": [2, 4, 8, 9, 9, 6, 9, 9, 4, 9, 3, 3, 4, 5, 2, 3, 4, 2, 4], "percent_imaginary": 1.7}, "mean_frequency_cm-1": null, "zero_point_energy_meV_per_atom": null, "vibrational_entropy_J_per_K_mol_atoms": null, "isochoric_heat_capacity_J_per_K_mol_atoms": null}, "ground_state": {"method": "r²SCAN", "program": "our DFT code", "energy_above_hull_meV_per_atom": 9, "magnetic_order": "none"}, "notes_on_the_results": {"notes": ["For the interpolation, each force constant, apart from the dipoles' part, which is summed by Ewald's method, is shared among its pair's periodic images, with weights that fall as the seventh power of their distance, and the shares are then adjusted to meet Born and Huang's conditions of rotational invariance and zero stress. That leaves the modes at the superlattice's own wavevectors as they were calculated.", "There are imaginary modes at 4 of the 5 wavevectors that were calculated. The lowest calculated mode is 58i cm⁻¹ at Γ. It has 83% of its kinetic energy on Bi. Bi moves furthest. So the crystal would distort at 0 K, unless zero-point motion prevents it. Heat can make such a structure stable, which harmonic phonons can't show.", "The optical frequencies at Γ are without the shift of the longitudinal modes, which takes none above the highest.", "The sums over the modes don't count as values, since they need every mode to be real. With every imaginary mode, which is 1.7% of all, taken as a real one of the same size, the sums over the zone give a mean frequency of 325 cm⁻¹, a zero-point energy of 60.5 meV per atom, and at 298 K an entropy of 22.8 and a heat capacity of 19.8 J/(K·mol of atoms). The lowest gap in the spectrum runs from 424 to 451 cm⁻¹.", "The dispersion's lines are in the reciprocal axes of the conventional cell, and run from Γ up to the wave that doubles the primitive cell. A point with * is interpolated, which is least sure for the lowest branches, and can make a real mode imaginary, or an imaginary one real. At ζ = 0 the longitudinal modes have their shift for that direction.", "The remaining notes are on the crystal's structure and ground state.", "Without spin–orbit coupling, a wide gap in r²SCAN of an oxide of Bi is typically within about 10% of the measured edge of absorption."]}, "run_times": {"this_property": ["Our DFT code, r²SCAN single point (22 atoms, 4×4×4 k-mesh): 23 s on 4 vCPUs (AMD EPYC).", "Our DFT code, r²SCAN single point, 93 runs: from 10 s (22 atoms, 4×4×4 k-mesh) to 58 s (44 atoms, 32 k-points) on 16 vCPUs, summing to 46 min.", "Our DFT code, r²SCAN DFPT permittivity and Born charges with their ground state (22 atoms, 3×3×3 k-mesh, further k-points of its own for the field's response): 40 s on 4 vCPUs (Intel Xeon 6975P-C).", "phonopy, phonon spectrum and thermal properties from given force constants (22 atoms): 6 s on 4 vCPUs (AMD EPYC).", "phonopy, phonon spectrum and thermal properties from given force constants (22 atoms): 67 s on 1 vCPU (Intel Xeon).", "phonopy, phonon density of states from given force constants (22 atoms): 22 s on 1 vCPU (Intel Xeon).", "phonopy, phonon dispersion from given force constants (22 atoms): 1 s on 1 vCPU (Intel Xeon).", "Together these used 12 vCPU-hours."]}}